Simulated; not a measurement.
{"formula": "BaS3", "space_group": "P-42_1m", "property": "doping limits", "method": {"name": "r²SCAN+rVV10 supercells of the charged native defects, at one k-point, corrected for their size, and set against HSE06's band edges", "program": "VASP 6.6.1, with our DFT code for the band edges and the permittivity, and pydefect 0.10.1 for the correction", "known_error": "Where two crystals' limits differed by 0.75 eV or more, the one with the lower value had reached the higher measured carrier density in 26 of 26 p-type pairs, mostly against three oxides, and 36 of 47 n-type ones, and in wide gaps the limits can be too hopeful by 0.7 eV or more."}, "notes": ["The limits are from vacancies of Ba and S; the vacancy of a whole S₃ group; interstitial Ba and S; the antisites Ba on S and S on Ba. Net charges are in brackets, with any spin. The elements' usual charges are no guide here, so each is taken with its electrons paired at growing charges of both signs, up to one that is too great for it, and beyond 4 only as far as its ions' full charges lead. One that involves only Ba keeps its usual charge, though. Unpaired electrons are tried where one of those states has a level for them. A listed state needn't be the defect's stable one anywhere in the gap, and at a high charge may include carriers that the host traps beside it. A defect that rebuilds its bonds in a way that wasn't calculated may cost less, which would make a limit too hopeful. No group was calculated as an interstitial. The supercell has 48 atoms, and its images lie 9.7 Å apart. There, at one mean-value k-point, away from Γ, VASP relaxed 85 defect structures with PBEsol, and then, with r²SCAN+rVV10, each defect's best at each charge that it held. A relaxation stops, often at its first step in the second functional, once it is predicted to gain under 4 meV more in the first or 8 meV in the second, and that gain is counted. One that runs out of steps may have up to 50 meV left. The size correction (after Kumagai and Oba) uses a static permittivity of 10.1 to 11.8 by axis.", "A limit is the Fermi level at which the first of these native defects costs nothing, and says nothing of whether a dopant dissolves or is shallow.", "The remaining notes are on the crystal's structure and ground state.", "The gap in r²SCAN+rVV10 is typically 20 to 30% too narrow, by our tests."], "caution": "Some of these results are doubtful; see the notes after them.", "values": {"host_band_gap_eV": 2.47, "p_type_limit_above_valence_band_eV": -0.49, "n_type_limit_below_conduction_band_eV": 0.59, "growth_for_these_limits": "the best for each doping"}, "structure": {"cell": {"a": 6.874, "c": 4.16}, "sites": [["Ba", "2a", 0, 0, 0], ["S", "2c", 0, 0.5, 0.2069], ["S", "4e", 0.1797, 0.6797, 0.4775]], "relaxed_in": "r²SCAN+rVV10", "starting_structure": "a calculated one from the Materials Project"}, "ground_state": {"method": "r²SCAN+rVV10", "program": "our DFT code", "energy_above_hull_meV_per_atom": 0, "magnetic_order": "none"}, "notes_on_the_results": {"notes": ["Aligned by the mean electrostatic potential, HSE06's valence-band top lies 0.44 eV below r²SCAN+rVV10's, and its conduction-band bottom 0.30 eV above r²SCAN+rVV10's, whose gap is 1.73 eV with the supercell's settings. The chemical potentials are bounded by the crystal's competing phases, calculated in our DFT code with r²SCAN+rVV10 at 0 K. Any lower form of its own formula is ignored.", "p-type limit: −0.49 eV, counted from the valence-band top into the gap, and so inside the band. Only with the Fermi level there would the S vacancy (+, spin 1/2) and S on Ba (3+, spin 3/2) cost nothing. This is in the growth that favours p-type doping most, with chemical potentials, counted from the elements at 0 K, of −5.12 eV for Ba and −0.05 eV for S.", "In that growth, with the Fermi level at the valence-band top, the formation energies, in the order in which the donors would pin it, are 0.49 eV for the S vacancy (+, spin 1/2), 1.46 eV for S on Ba (3+, spin 3/2), 1.13 eV for interstitial S (2+), 1.29 eV for the S vacancy (2+), 1.34 eV for the S₃ vacancy (2+), 2.94 eV for interstitial S (4+), 2.29 eV for interstitial S (3+, spin 1/2), 3.49 eV for S on Ba (4+), 1.89 eV for S on Ba (2+, spin 1), 2.89 eV for Ba on S (2+), 1.66 eV for interstitial S (+, spin 1/2), 3.53 eV for interstitial Ba (2+), 2.13 eV for S on Ba (+, spin 1/2), 2.29 eV for the S₃ vacancy (+, spin 1/2), 4.15 eV for Ba on S (+, spin 1/2) and 4.64 eV for interstitial Ba (+, spin 1/2). Where a defect costs more at a greater charge, by these energies it never takes that charge with the Fermi level in the gap. Around the S vacancy (+, spin 1/2), its 2 nearest S (at first 2.08 Å away) move about 0.65 Å inwards, and two S have formed a bond of 2.06 Å.", "n-type limit: 0.59 eV, counted from the conduction-band bottom into the gap. With the Fermi level there, the Ba vacancy (2−) costs nothing. This is in the growth that favours n-type doping most, with chemical potentials, counted from the elements at 0 K, of −4.70 eV for Ba and −0.19 eV for S, in equilibrium with solid BaS from the Materials Project.", "In that growth, with the Fermi level at the conduction-band bottom, the formation energies, in the order in which the acceptors would pin it, are −1.18 eV for the Ba vacancy (2−), −0.39 eV for the S vacancy (3−, spin 1/2), −0.16 eV for the S vacancy (2−), −0.15 eV for S on Ba (4−), −0.06 eV for S on Ba (3−, spin 1/2), 0.14 eV for S on Ba (2−), 0.32 eV for the S vacancy (4−), 0.30 eV for the S vacancy (−, spin 1/2), 1.32 eV for interstitial S (4−), 0.73 eV for interstitial S (2−), 0.40 eV for the Ba vacancy (−, spin 1/2), 1.22 eV for interstitial S (3−, spin 1/2), 1.13 eV for the S₃ vacancy (2−), 2.52 eV for Ba on S (4−), 2.72 eV for Ba on S (3−, spin 1/2), 1.24 eV for S on Ba (−, spin 1/2), 1.24 eV for interstitial S (−, spin 1/2), 3.34 eV for Ba on S (2−) and 3.66 eV for Ba on S (−, spin 1/2). Where a defect costs more at a greater charge, by these energies it never takes that charge with the Fermi level in the gap. For the S vacancy (5−), the S₃ vacancy (4−) and a lower form of interstitial S (4−) there is only a rough estimate from PBEsol, by which each would pin the Fermi level later. Around the Ba vacancy (2−), its 12 nearest S (at first 3.21 to 3.54 Å away) move by under 0.05 Å on average.", "HSE06 often falls short in a gap this wide. DD-RSH-CAM, a hybrid whose exact exchange follows the crystal's screening in r²SCAN, puts the band edges 2.9 eV apart, by our DFT code and without spin–orbit coupling. With its edges in place of HSE06's, the same defects would give an n-type limit of 0.83 eV. In our tests on four oxides and nitrides, published n-type limits lay within about 0.2 eV of DD-RSH-CAM's, and three p-type ones between the two hybrids'.", "The S vacancy (4+), the S vacancy (3+), the S₃ vacancy (4+), the S₃ vacancy (3+), Ba on S (4+), Ba on S (3+) and S on Ba (5+) are left out, since each doesn't hold that charge here, and takes electrons from the valence band or from distant atoms. The S₃ vacancy (−) is left out, since it doesn't hold that charge here, and gives electrons to the conduction band or to distant atoms. Whether a defect holds a charge was tested only in PBEsol or r²SCAN, so a state that is left out might be held with the Fermi level between r²SCAN's band edge and HSE06's. The p-type limit lies beyond r²SCAN's own band edge, so such a state could pin the Fermi level sooner. A hole or an electron in a wide orbital that is made of a band's own states is taken to move with that band's edge from r²SCAN to HSE06. The formation energies above include that change, which is 0.88 eV for the S vacancy (2+), 0.88 eV for interstitial S (4+), 0.44 eV for interstitial S (3+, spin 1/2), 0.44 eV for S on Ba (2+, spin 1), 1.75 eV for S on Ba (4+) and 0.44 eV for S on Ba (+, spin 1/2).", "The remaining notes are on the crystal's structure and ground state.", "Learned potentials relaxed some other structures of this formula and put them higher, and DFT didn't calculate them, so one may still be lower."]}, "run_times": {"this_property": ["Our DFT code, r²SCAN single point, 2 runs (8 atoms): 5 s (48 k-points) and 9 s (192 k-points) on 4 vCPUs (AMD EPYC).", "Our DFT code, r²SCAN single point with band energies, 4 runs (8 atoms): from 6 s (48 k-points, bands at 5 k-points) to 11 s (48 k-points, bands at 54 k-points) on 4 vCPUs (AMD EPYC), summing to 32 s.", "Our DFT code, HSE06 single point with band energies (8 atoms, 54 k-points, bands at 1 k-point): 25 s on 16 vCPUs (AMD EPYC).", "Our DFT code, r²SCAN DFPT Γ-point phonons, permittivity and Born charges with their ground state (8 atoms, 72 k-points, further k-points of its own for the field's response): 16 s on 16 vCPUs (AMD EPYC).", "pydefect, finite-size charge corrections, 123 runs: 2 to 5 s each on 4 vCPUs, summing to 4.7 min.", "Our DFT code, r²SCAN DFPT permittivity and Born charges with their ground state (8 atoms, 72 k-points, further k-points of its own for the field's response): 54 s on 4 vCPUs (Intel Xeon).", "Our DFT code, RPA@r²SCAN dielectric matrix at one q-point with its ground state (8 atoms, 2 k-points, 820 empty bands, 150 eV screening cutoff): 9 s on 16 vCPUs (AMD EPYC).", "Our DFT code, DD-RSH-CAM single point (8 atoms, 54 k-points): 30 s on 16 vCPUs (AMD EPYC).", "Our DFT code, DD-RSH-CAM's screened stand-in single point with band energies (8 atoms, 54 k-points, bands at 1 k-point): 41 s on 16 vCPUs (AMD EPYC).", "Its runs, timed or not, include those on the perfect crystal, and any on an element, but not those behind its hull of competing phases."]}}